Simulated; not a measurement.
{"formula": "RbCoOs2O8", "space_group": "C2/m", "property": "relaxed structure and formation energy", "method": {"name": "r²SCAN+U (U = 2.3 eV on Co)", "program": "dft", "known_error": "On oxides and halides with a U in our tests, it missed measured formation enthalpies by 0.03 eV per atom and volumes by 1% on average. Its competing phases and elements may have used any of our builds. Put on one zero, their energies agreed within 0.13 meV per atom in nine of ten, but about one magnetic run in fifty ended in another state."}, "notes": ["A learned potential took the relaxation's first steps, and DFT finished it. No distortion of lower symmetry was looked for, except any that an order of spins or orbitals brings, so the crystal may be unstable against one.", "The values with spin–orbit coupling rest on a further run, with no atom moved and the spins started along c. All the others leave it out.", "The hull is built from a list of measured and predicted phases of these elements, in the same method. Most of those were relaxed by a learned potential and then loosely by DFT, which in a few left the potential's cell as it was.", "The energies of the metals with a U, and of O₂, F₂ and Cl₂, each have a shift that is fitted to measured formation enthalpies.", "The states at the Fermi level are averaged over about 0.1 eV.", "A label such as O1 counts that element's sites, in the structure's order.", "The formation energy is relative to bcc Rb, Co's fitted energy, hcp Os and O₂'s fitted energy.", "Our list of phases has no other structure of this formula, so none was compared.", "The magnetic orders were compared without spin–orbit coupling, which is strong on Os, and can change which is lowest.", "r²SCAN+U can choose the wrong magnetic order, or give one to a crystal that really has none."], "caution": "Some of these results are doubtful; see the notes after them.", "values": {"formation_energy_eV_per_atom": -1.269, "energy_above_hull_meV_per_atom": 116, "band_gap_eV": 0.0, "states_at_fermi_level_per_eV_per_atom": 0.35, "unenhanced_sommerfeld_coefficient_mJ_per_K2_per_mol_of_atoms": 0.82, "density_g_per_cm3": 5.46, "volume_Å3_per_atom": 16.55, "magnetic_order": "antiferromagnetic", "kind_of_order_is_decided_in_this_method": true, "net_moment_μB_per_formula_unit": 0.0, "formation_energy_with_spin_orbit_eV_per_atom": -1.269, "band_gap_with_spin_orbit_eV": 0.0, "states_at_fermi_level_with_spin_orbit_per_eV_per_atom": 0.36, "dimensions_of_bonding": 3, "is_polar": false, "nearest_neighbours_Å": {"Os–O": 1.74, "Co–O": 2.01, "Rb–O": 2.91}, "neighbours": {"Rb": "10 O (2 at 2.91, 4 at 2.96 and 4 at 3.34 Å)", "Co": "6 O (2 at 2.01 and 4 at 2.08 Å) [CoO₆ octahedron, angles 87 to 93°]", "Os": "4 O (1 at 1.74, 1 at 1.77 and 2 at 1.78 Å) [OsO₄ tetrahedron, angles 105 to 118°]", "O1": "1 Os at 1.77 Å and 1 Co at 2.01 Å (Os–O–Co 134°)", "O2": "1 Os at 1.74 Å and 3 Rb (1 at 2.91 and 2 at 3.34 Å)", "O3": "1 Os at 1.78 Å, 1 Co at 2.08 Å (Os–O–Co 133°) and 1 Rb at 2.96 Å"}, "shortest_distances_of_other_pairs_Å": {"Co–Os": 3.48, "Rb–Os": 3.86, "Os–Os": 3.96}, "lowest_mixture_of_other_formulas": [{"formula": "RbOs3O9", "space_group": "P6/mmm", "share_of_atoms": 0.481, "formation_energy_eV_per_atom": -1.375, "structure_is_by_analogy": true}, {"formula": "RbOsO4", "space_group": "I4_1/a", "share_of_atoms": 0.278, "formation_energy_eV_per_atom": -1.496, "structure_is_by_analogy": true}, {"formula": "Co3O4", "space_group": "Fd-3m", "share_of_atoms": 0.194, "formation_energy_eV_per_atom": -1.309, "structure_is_from": "the Materials Project"}, {"formula": "OsO4", "space_group": "C2/c", "share_of_atoms": 0.046, "formation_energy_eV_per_atom": -1.141, "structure_is_from": "the Materials Project"}], "energy_above_that_mixture_meV_per_atom": 116}, "structure": {"cell": {"a": 8.315, "b": 5.865, "c": 8.195, "beta": 96.24}, "sites": [["Rb", "2a", 0, 0, 0], ["Co", "2c", 0, 0, 0.5], ["Os", "4i", 0.3904, 0, 0.7028], ["O", "4i", 0.2433, 0, 0.5303], ["O", "4i", 0.3251, 0, 0.898], ["O", "8j", -0.0008, 0.2439, 0.3159]], "relaxed_in": "r²SCAN+U (U = 2.3 eV on Co)", "before_relaxation": {"source": "a calculated one from the Alexandria database", "space_group": "C2/m", "cell": {"a": 8.67, "b": 5.891, "c": 8.413, "beta": 96.83}, "sites": [["Rb", "2a", 0, 0, 0], ["Co", "2c", 0, 0, 0.5], ["Os", "4i", 0.3812, 0, 0.7048], ["O", "4i", 0.2296, 0, 0.5396], ["O", "4i", 0.3152, 0, 0.8957], ["O", "8j", 0.0101, 0.2453, 0.3174]]}}, "notes_on_the_results": {"notes": ["Through its 6 O, Co shares corners with 6 Os. Through its 4 O, Os shares corners with 3 Co. That count leaves out Rb.", "Occupations of the d shells' natural orbitals, out of 1 for each spin, with U = 2.3 eV on Co: Co, majority 0.99 × 3, 0.97 × 2 and minority 0.98, 0.96, 0.15, 0.12, 0.07.", "The electrons with a U may settle in several states, and this is the lowest that a search found in this cell.", "The crystal comes out as a metal with its U, which suits insulators: a U favours moments, and an order of charges or orbitals that would open a gap can be missed."]}, "run_times": {"relaxation_and_ground_state": ["The learned potential PET-OMat, first guess at the structure, which DFT may not use (12 atoms): 10 s on 4 vCPUs (AMD EPYC).", "r²SCAN+U single point, 12 runs: from 16 s (12 atoms, 96 k-points, light settings) to 42 s (12 atoms, 96 k-points, spin-polarised, light settings) on 4 vCPUs (Intel Xeon), summing to 5.9 min.", "r²SCAN+U single point, 15 runs (spin-polarised): from 5 s (12 atoms, 128 k-points, light settings) to 46 s (24 atoms, 54 k-points, light settings) on 16 vCPUs, summing to 4.9 min.", "r²SCAN+U search for the lowest filling of the orbitals, 2 runs (spin-polarised, light settings): 33 s (24 atoms, 9 k-points) and 2.0 min (12 atoms, 16 k-points) on 4 vCPUs (Intel Xeon).", "r²SCAN+U relaxation, 4 runs (spin-polarised): from 18 s (12 atoms, 196 k-points, 7 steps) to 3.0 min (24 atoms, 108 k-points, 8 steps) on 16 vCPUs, summing to 4.7 min.", "r²SCAN+U single point with band energies (24 atoms, 240 k-points, bands at 146 k-points, spin-polarised): 68 s on 16 vCPUs (Intel Xeon).", "r²SCAN+U single point with density of states (24 atoms, 50 k-points, 400-point k-mesh for the density of states, spin-polarised): 51 s on 16 vCPUs (Intel Xeon).", "r²SCAN+U+SOC single point with density of states (24 atoms, 50 k-points, 400-point k-mesh for the density of states): 3.7 min on 16 vCPUs (Intel Xeon).", "Together these used 4.6 vCPU-hours."]}}